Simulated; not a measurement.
{"property": "formation energy and charge levels of a defect in a 2D semiconductor or insulator", "host": "monolayer WSe₂ (2H)", "formula": "WSe2", "defect": "B on a site of W", "symbol": "B_W", "series": ["Atoms on a site of W, in monolayer WSe₂, with what is put in changing", "Monolayers with B on the site of a cation, with the host changing"], "method": "Plane-wave PAW DFT in our DFT code, on a free-standing monolayer that repeats only in its plane, with no symmetry and no vibrations. r²SCAN+rVV10 made 96 rough relaxations in a cell of 48 sites at one k-point, from different sites, remade bonds, random moves and net spins, and from the lowest neutral shapes among 120 relaxations in a learned potential. The search had no starts from the learned potential PET-MAD. In 3,051 other cases its starts gave a neutral form over 0.1 eV (4% of a typical gap) below the other first starts' in 1.0%, and such a form of another defect in 2.4%. That test covered only neutral states. r²SCAN+rVV10 relaxed the lowest few at each charge in the main cell of 108 sites at Γ, and HSE06, which has no dispersion here, relaxed the lowest few of those, and each charge's shape at the next. r²SCAN+rVV10 also tried HSE06's lowest. rev-vdW-DF2 relaxed only r²SCAN+rVV10's lowest, or failing that HSE06's. Each of these three functionals has its own lattice, which is held. Forces were brought under 0.025 eV/Å. The charges from −2 to +2 were tried. The screened hybrid is a single point on HSE06's structure. It is r²SCAN with a share of exact exchange that follows the sheet's calculated screening, from 6% at short range to 100% at long range. Spin–orbit coupling is only in the values that name it, which are single points with any moment along the normal. Each listed charge's lowest state in the main cell was tested by our DFT code's search for lower electronic states. A charged cell is corrected to a lone defect by our own form of the dielectric-slab correction (after Komsa and others, Phys. Rev. X 4, 031044), with r²SCAN+rVV10's static polarisabilities and the far atoms' potentials.", "lab_check_and_known_error": "This kind missed its lab check for levels, sites and ionisation energies, and passed it for the type of doping. The levels were measured by tunnelling in Mo and W dichalcogenides on substrates, while these sheets are free, and are themselves uncertain by 0.1 to 0.35 eV. With spin–orbit shifts added, HSE06's one-electron levels missed 21 measured depths by 0.30 eV on average (14% of the gap, against a mark of 10%), mostly by being shallower, and ordered 87% of clearly different pairs rightly. Its charge transition levels missed 12 by 0.29 eV (15%), the screened hybrid's by 0.27 (14%), and both ordered only 55% rightly. HSE06 had the measured type of doping in 24 of 26 cases, and the site, shape or spin in 10 of 14, some of them measured on thicker crystals, and two hosts' ionisation energies missed by 3% on average. Before doubtful measurements were set aside those were 25 of 29, 10 of 15 and, for three hosts, 6%. No formation energy was checked against a measurement. In r²SCAN+rVV10, and mostly in Mo and W dichalcogenides, a cell about twice as large moved formation energies and levels by 0.02 eV on average (under 1% of the mean energy or gap), though a shallow carrier's can move by 0.2. In that functional VASP repeated 49 formation energies to 0.02 eV on average (0.7% of their mean size), and 99 levels to under 0.01 eV (0.3% of the gap). In 59 cases from across this kind, a search with three times the starts found an HSE06 state that was over 0.1 eV lower (4% of a typical gap) at 10 of 195 charges, by up to 0.85 eV, though at none in a Mo or W dichalcogenide.", "definitions": "A defect counts as named while its guests stay near their sites and no other atom leaves its own by most of a bond. Other defects of the same atoms, such as swaps, weren't searched in full. Charge transition levels are thermodynamic, between the lowest shapes and spins found at each charge, and include the weakly screened energy of charging a sheet in vacuum. Of the band gaps, only the screened hybrid's and G₀W₀'s have that energy too, so a level just beyond another method's edge (a negative depth) can be inside a free sheet's gap. The screened hybrid's depths can be a few tenths of an eV too large, as its gap is mostly wider than G₀W₀'s and lacks spin–orbit coupling. A substrate or a dielectric would narrow the gap, and make donors and acceptors shallower. A carrier spreads over the cell if its mean weight on the outer half of the atoms is over 60% of that on all. A charge that is only such a carrier isn't counted, and a method that doesn't hold a charge has no value for its levels. A defect that is positive at mid-gap acts as a donor, and one that is negative as an acceptor, while a neutral one may still be a deep trap. There two charges are given where a level lies within 0.1 eV, and a neutral defect's spread carrier counts as given up. The screening length is 2π times the in-plane polarisability. One-electron levels are Kohn–Sham eigenvalues above that method's valence band, aligned by the far atoms with no charge correction. They're among the ten bands on either side of the last filled one, less those that spread over the cell. Without spin or spin–orbit coupling each holds two electrons. HSE06's solid reservoirs have r²SCAN+rVV10's cells, which are scaled to its own minimum unless they hold layers, chains or molecules. In a limit that is rich in one of the host's elements, the monolayer sets the other's, and no further compound is considered. A method in which the monolayer is unstable against its elements has no such limits. Heights count from the bent sheet, and nearest atoms are in Å from the defect's middle, with z along the normal. Moments are Hirshfeld's. A small v is a vacancy.", "notes": ["B_W(+1) has another spin within 0.05 eV in HSE06, so its spin is undecided.", "B_W(+1) has opposed moments in HSE06, which favours them, so it may be a broken-symmetry stand-in for the true spin state. Its largest moment is 0.4 μB there, and 0.4 in r²SCAN+rVV10.", "In r²SCAN+rVV10 the level to the charge +2 lies well inside the valence band, and isn't listed.", "In HSE06 the charge -2 is stable over less than 0.15 eV, which is within the method's error."], "host_values": {"lattice_constants_Å": {"HSE06": [3.287], "r²SCAN+rVV10": [3.299], "rev-vdW-DF2": [3.304]}, "bonds_in_HSE06_Å": {"W–Se": [2.52]}, "band_gap_eV": {"HSE06": 2.08, "screened hybrid": 2.58, "r²SCAN+rVV10": 1.7, "rev-vdW-DF2": 1.6, "r²SCAN+rVV10 with spin–orbit coupling": 1.41, "G₀W₀ from r²SCAN, on HSE06's structure": 2.35}, "valence_band_from_the_vacuum_eV": {"HSE06": -5.47, "screened hybrid": -5.77, "r²SCAN+rVV10": -5.34, "rev-vdW-DF2": -5.31, "r²SCAN+rVV10 with spin–orbit coupling": -5.09}, "static_screening_length_in_r²SCAN+rVV10_Å": 44.1, "formation_energy_eV_per_formula_unit": {"HSE06": -1.94, "r²SCAN+rVV10": -1.62, "rev-vdW-DF2": -1.48}}, "formation_energy_when_neutral_eV": {"from α-B and bcc W": {"HSE06": 5.1, "r²SCAN+rVV10": 4.74, "rev-vdW-DF2": 4.56}, "on the two limits": "They are lower bounds, since a guest's own compounds with the host's elements may form first, which can raise them by several eV.", "W-rich, with B from α-B": {"HSE06": 5.1, "r²SCAN+rVV10": 4.74, "rev-vdW-DF2": 4.56}, "Se-rich, with B from α-B": {"HSE06": 3.16, "r²SCAN+rVV10": 3.12, "rev-vdW-DF2": 3.08}}, "charge_with_the_Fermi_level_at_mid_gap": {"HSE06": "0 or -1", "screened hybrid": "0 or -1", "r²SCAN+rVV10": "0 or -1", "rev-vdW-DF2": "0 or -1"}, "charges_stable_within_the_gap": {"HSE06": [1, 0, -1, -2], "screened hybrid": [1, 0, -1, -2]}, "charge_transition_levels": [{"transition": "(+1/0)", "from_the_vacuum_eV": {"HSE06": -5.27, "screened hybrid": -5.29, "r²SCAN+rVV10": -5.3, "rev-vdW-DF2": -5.34, "r²SCAN+rVV10 with spin–orbit coupling": -5.25}, "above_the_valence_band_eV": {"HSE06": 0.21, "screened hybrid": 0.48, "r²SCAN+rVV10": 0.04, "rev-vdW-DF2": -0.03, "r²SCAN+rVV10 with spin–orbit coupling": -0.16}, "below_the_conduction_band_eV": {"HSE06": 1.87, "screened hybrid": 2.1, "r²SCAN+rVV10": 1.66, "rev-vdW-DF2": 1.63, "r²SCAN+rVV10 with spin–orbit coupling": 1.57}}, {"transition": "(0/-1)", "from_the_vacuum_eV": {"HSE06": -4.46, "screened hybrid": -4.46, "r²SCAN+rVV10": -4.44, "rev-vdW-DF2": -4.5, "r²SCAN+rVV10 with spin–orbit coupling": -4.4}, "above_the_valence_band_eV": {"HSE06": 1.01, "screened hybrid": 1.31, "r²SCAN+rVV10": 0.9, "rev-vdW-DF2": 0.82, "r²SCAN+rVV10 with spin–orbit coupling": 0.69}, "below_the_conduction_band_eV": {"HSE06": 1.06, "screened hybrid": 1.27, "r²SCAN+rVV10": 0.8, "rev-vdW-DF2": 0.78, "r²SCAN+rVV10 with spin–orbit coupling": 0.73}}, {"transition": "(-1/-2)", "from_the_vacuum_eV": {"HSE06": -3.45, "screened hybrid": -3.48, "r²SCAN+rVV10": -3.48, "rev-vdW-DF2": -3.47, "r²SCAN+rVV10 with spin–orbit coupling": -3.46}, "above_the_valence_band_eV": {"HSE06": 2.02, "screened hybrid": 2.29, "r²SCAN+rVV10": 1.87, "rev-vdW-DF2": 1.84, "r²SCAN+rVV10 with spin–orbit coupling": 1.63}, "below_the_conduction_band_eV": {"HSE06": 0.05, "screened hybrid": 0.29, "r²SCAN+rVV10": -0.16, "rev-vdW-DF2": -0.24, "r²SCAN+rVV10 with spin–orbit coupling": -0.22}}], "agreement_of_the_methods": "HSE06, r²SCAN+rVV10 and rev-vdW-DF2 agree on the sign of the formation energy from the elements, and span 0.54 eV, or 11% of the largest. HSE06, screened hybrid, r²SCAN+rVV10 and rev-vdW-DF2 agree on its charge at mid-gap, though a level lies close to there. From the vacuum, the 4 functionals' (+1/0) levels span 0.07 eV, or 3% of HSE06's gap. From the vacuum, the 4 functionals' (0/-1) levels span 0.06 eV, or 3% of HSE06's gap. From the vacuum, the 4 functionals' (-1/-2) levels span 0.03 eV, or 1% of HSE06's gap.", "states": [{"charge": 1, "method": "HSE06", "net_spin_μB": 0, "structure": "One B lies 0.93 Å along the normal and 0.28 Å sideways from a site of W, with 4 Se at 2.04 and 2.08 (×3) Å. From it, that site's other neighbours are 2 Se at 3.44 Å. The sheet bends by 0.1 Å across the cell.", "largest_moments_μB": ["W 0.44", "W -0.44", "W -0.28", "W 0.28"], "Bader_charges_e": ["B +0.79"], "one_electron_levels_in_the_gap_eV": {"HSE06": ["0.79: up, empty, 63% on W, 36% on Se", "0.95: up, empty, 59% on W, 39% on Se", "1.89: up, empty, 70% on W, 29% on Se", "2.07: up, empty, 63% on W, 35% on Se", "0.79: down, empty, 63% on W, 36% on Se", "0.95: down, empty, 59% on W, 39% on Se", "1.89: down, empty, 70% on W, 29% on Se", "2.07: down, empty, 64% on W, 35% on Se"], "r²SCAN+rVV10 with spin–orbit coupling": ["0.26 (×2): empty", "0.40 (×2): empty", "1.30 (×2): empty"]}, "charge_correction_eV": 0.71, "nearest_atoms": ["B 0.00 0.00 0.93", "Se 0.84 -0.48 -0.90", "Se 1.51 -0.87 1.99", "Se -0.19 1.98 1.53", "Se -1.81 -0.83 1.53", "Se -0.18 2.18 -1.72", "Se -1.98 -0.93 -1.72", "W 3.10 0.14 0.18", "W 1.43 -2.76 0.18", "W -1.83 3.07 -0.15", "W -3.57 0.05 -0.15", "W 1.47 3.09 -0.03", "W -1.95 -2.82 -0.04", "Se 3.05 2.11 1.71", "Se -0.30 -3.70 1.71"], "next_states_found": [{"higher_by_eV": {"HSE06": 0.03}, "net_spin_μB": 2, "structure": "One B lies 0.93 Å along the normal and 0.28 Å sideways from a site of W, with 4 Se at 2.04 and 2.08 (×3) Å. From it, that site's other neighbours are 2 Se at 3.45 Å. The sheet bends by 0.1 Å across the cell."}]}, {"charge": 0, "method": "HSE06", "net_spin_μB": 1, "structure": "One Se lies 0.78 Å inwards and 0.72 Å sideways from a site of Se, with 1 B at 2.04 Å and 2 W at 2.58 Å. One B lies 0.96 Å along the normal and 0.24 Å sideways from a site of W, with 4 Se at 2.04 (×2) and 2.06 (×2) Å. From it, that site's other neighbours are 2 Se at 3.44 Å. Those two sites are 2.53 Å apart.", "largest_moments_μB": ["W 0.44", "W 0.36", "W -0.18", "W -0.14", "W 0.12", "Se 0.09", "Se 0.05"], "Bader_charges_e": ["Se -0.53", "B +0.83"], "one_electron_levels_in_the_gap_eV": {"HSE06": ["0.20: up, filled, 66% on W, 33% on Se", "1.05: up, empty, 59% on W, 40% on Se", "0.33: down, filled, 66% on W, 31% on Se", "0.95: down, empty, 65% on W, 34% on Se", "1.04: down, empty, 49% on Se, 49% on W"], "r²SCAN+rVV10 with spin–orbit coupling": ["0.09 (×2): filled", "0.41: empty", "0.49: empty", "0.52: empty"]}, "nearest_atoms": ["Se 0.41 -0.24 -0.83", "B -0.41 0.24 0.98", "Se 1.12 -0.65 1.99", "Se -2.19 -0.62 1.56", "Se -0.57 2.22 1.56", "W 1.01 -2.54 0.17", "W 2.71 0.37 0.17", "Se -2.34 -0.72 -1.69", "Se -0.55 2.39 -1.70", "Se 2.62 -3.38 -1.56", "Se 4.24 -0.59 -1.57", "Se 2.68 2.21 -1.61", "Se -0.57 -3.43 -1.60", "W -3.93 0.29 -0.12", "W -2.22 3.26 -0.13", "W -2.30 -2.60 -0.01", "W 1.09 3.30 -0.03", "Se 2.67 2.32 1.71", "Se -0.68 -3.50 1.73"], "next_states_found": [{"higher_by_eV": {"HSE06": 0.05}, "net_spin_μB": 1, "structure": "One B lies 0.43 Å along the normal and 1.16 Å sideways from a site of W, with 3 Se at 2.01 (×2) and 2.03 Å and 2 W at 2.32 and 2.60 Å. From it, that site's other neighbours are 3 Se at 2.95, 3.36 and 3.87 Å."}, {"higher_by_eV": {"HSE06": 0.06}, "net_spin_μB": 3, "structure": "One B lies 0.84 Å along the normal and 0.32 Å sideways from a site of W, with 4 Se at 2.04, 2.07 (×2) and 2.09 Å. From it, that site's other neighbours are 2 Se at 3.44 Å. The sheet bends by 0.2 Å across the cell."}]}, {"charge": -1, "method": "HSE06", "net_spin_μB": 0, "structure": "One Se lies 0.77 Å inwards and 0.74 Å sideways from a site of Se, with 1 B at 2.05 Å and 2 W at 2.58 Å. One B lies 0.95 Å along the normal and 0.20 Å sideways from a site of W, with 4 Se at 2.03 and 2.06 (×3) Å. From it, that site's other neighbours are 2 Se at 3.40 Å. Those two sites are 2.53 Å apart.", "Bader_charges_e": ["Se -0.53", "B +0.85"], "one_electron_levels_in_the_gap_eV": {"HSE06": ["0.27: filled, 66% on W, 32% on Se", "0.45: filled, 66% on W, 32% on Se", "1.22: empty, 51% on W, 48% on Se"], "r²SCAN+rVV10 with spin–orbit coupling": ["0.07 (×2): filled", "0.30 (×2): filled", "0.66 (×2): empty"]}, "charge_correction_eV": 0.76, "nearest_atoms": ["Se 0.41 -0.24 -0.84", "B -0.41 0.24 0.97", "Se 1.11 -0.64 1.99", "Se -0.53 2.21 1.56", "Se -2.18 -0.64 1.56", "W 0.98 -2.54 0.17", "W 2.69 0.43 0.17", "Se -0.51 2.37 -1.68", "Se -2.31 -0.74 -1.68", "Se 2.62 -3.38 -1.55", "Se 4.24 -0.58 -1.55", "Se 2.72 2.20 -1.62", "Se -0.55 -3.46 -1.62", "W -2.16 3.27 -0.13", "W -3.91 0.24 -0.13", "W 1.17 3.26 0.01", "W -2.24 -2.64 0.01", "Se 2.74 2.33 1.75", "Se -0.65 -3.54 1.75"], "next_states_found": [{"higher_by_eV": {"HSE06": 0.07}, "net_spin_μB": 2, "structure": "One B lies 0.90 Å along the normal and 0.29 Å sideways from a site of W, with 4 Se at 2.03 and 2.07 (×3) Å. From it, that site's other neighbours are 2 Se at 3.39 and 3.43 Å."}, {"higher_by_eV": {"HSE06": 0.2}, "net_spin_μB": 0, "structure": "One B lies 0.43 Å along the normal and 1.14 Å sideways from a site of W, with 3 Se at 2.00 (×2) and 2.03 Å and 2 W at 2.33 and 2.62 Å. From it, that site's other neighbours are 3 Se at 2.97, 3.29 and 3.82 Å."}]}, {"charge": -2, "method": "HSE06", "net_spin_μB": 1, "structure": "One B lies 0.88 Å along the normal and 0.26 Å sideways from a site of W, with 4 Se at 2.03 and 2.06 (×3) Å. From it, that site's other neighbours are 2 Se at 3.40 Å.", "largest_moments_μB": ["W 0.28", "W 0.28", "Se 0.11", "Se 0.11", "W 0.07", "W 0.07"], "Bader_charges_e": ["B +0.86"], "one_electron_levels_in_the_gap_eV": {"HSE06": ["0.02: up, filled, 72% on Se, 27% on W", "0.42: up, filled, 66% on W, 31% on Se", "0.62: up, filled, 64% on W, 35% on Se", "0.78: up, filled, 51% on Se, 48% on W", "0.20: down, filled, 69% on Se, 29% on W", "0.45: down, filled, 64% on W, 33% on Se", "0.71: down, filled, 59% on W, 40% on Se", "1.53: down, empty, 55% on W, 44% on Se"], "r²SCAN+rVV10 with spin–orbit coupling": ["0.00: filled", "0.21: filled", "0.25: filled", "0.44: filled", "0.50: filled", "0.58: filled", "0.94: empty"]}, "charge_correction_eV": 3.03, "nearest_atoms": ["B 0.00 0.00 0.88", "Se 0.86 -0.50 -0.93", "Se 1.49 -0.86 1.97", "Se -0.18 1.95 1.50", "Se -1.78 -0.83 1.50", "Se -0.17 2.16 -1.73", "Se -1.96 -0.94 -1.73", "W 3.08 0.18 0.17", "W 1.38 -2.76 0.17", "W -1.83 3.05 -0.12", "W -3.56 0.06 -0.12", "W 1.51 3.05 -0.02", "W -1.89 -2.84 -0.02", "Se 3.08 2.11 1.73", "Se -0.29 -3.73 1.73"], "next_states_found": [{"higher_by_eV": {"HSE06": 0.19}, "net_spin_μB": 1, "structure": "One B lies 0.36 Å along the normal and 1.15 Å sideways from a site of W, with 3 Se at 2.00 (×2) and 2.04 Å and 2 W at 2.33 and 2.62 Å. From it, that site's other neighbours are 3 Se at 2.94, 3.37 and 3.73 Å."}]}], "lowest_neutral_shapes_of_the_search": [{"method": "r²SCAN+rVV10, roughly, in the small cell", "above_the_lowest_eV": 0.0, "net_spin_μB": 1, "structure": "One Se lies 0.77 Å inwards and 0.72 Å sideways from a site of Se, with 1 B at 2.05 Å and 2 W at 2.59 Å. One B lies 0.97 Å along the normal and 0.25 Å sideways from a site of W, with 4 Se at 2.04 (×2) and 2.08 (×2) Å. From it, that site's other neighbours are 2 Se at 3.44 and 3.46 Å. Those two sites are 2.53 Å apart."}, {"method": "r²SCAN+rVV10, roughly, in the small cell", "above_the_lowest_eV": 0.13, "net_spin_μB": 1, "structure": "One B lies 0.43 Å along the normal and 1.16 Å sideways from a site of W, with 3 Se at 2.01 (×2) and 2.03 Å and 2 W at 2.32 and 2.61 Å. From it, that site's other neighbours are 3 Se at 2.99, 3.33 and 3.86 Å."}, {"method": "r²SCAN+rVV10, roughly, in the small cell", "above_the_lowest_eV": 0.49, "net_spin_μB": 1, "structure": "One B lies 1.47 Å along the normal from a site of W, with 3 Se at 1.96 (×2) and 1.98 Å. From it, that site's other neighbours are 3 Se at 3.48 (×2) and 3.70 Å."}], "run_times": ["r²SCAN+rVV10 single point in our DFT code (48 atoms): 18 s on 4 vCPUs (AMD EPYC).", "r²SCAN+rVV10 rough relaxations of the search, up to eight in turn, in our DFT code, 20 runs (48 atoms): 89 to 1,664 s each on 4 vCPUs (AMD EPYC 9755).", "relaxations with a learned potential, and not DFT (48 atoms): 5 s on one shared H100.", "r²SCAN+rVV10 single point in our DFT code, 6 runs (108 atoms): 36 to 194 s each on 16 vCPUs (AMD EPYC, AMD EPYC 9755).", "r²SCAN+rVV10 relaxation in our DFT code, 16 runs (108 atoms): 135 to 483 s each on 16 vCPUs (AMD EPYC 9755, Intel Xeon 6975P-C).", "HSE06 single point in our DFT code (108 atoms): 14 s on one H200.", "HSE06 relaxation in our DFT code, 13 runs (108 atoms): 14 to 40 s each on one H100.", "HSE06 search for a lower electronic state in our DFT code, 5 runs (108 atoms): 46 to 64 s each on one H100.", "r²SCAN+rVV10 search for a lower electronic state in our DFT code, 7 runs (108 atoms): 433 to 1,420 s each on 16 vCPUs (AMD EPYC 9755, Intel Xeon 6975P-C).", "screened hybrid single point in our DFT code (108 atoms): 24 s on one H100.", "screened hybrid single point with a search for a lower electronic state in our DFT code, 4 runs (108 atoms): 53 to 137 s each on one H100.", "rev-vdW-DF2 single point in our DFT code (108 atoms): 27 s on 16 vCPUs (AMD EPYC).", "rev-vdW-DF2 relaxation with a search for a lower electronic state in our DFT code, 4 runs (108 atoms): 121 to 457 s each on 16 vCPUs (AMD EPYC 9755, Intel Xeon 6975P-C).", "r²SCAN+rVV10 spin–orbit single point in our DFT code (108 atoms): 14 s on one H100.", "r²SCAN+rVV10 spin–orbit single point with a search for a lower electronic state in our DFT code, 4 runs (108 atoms): 26 to 53 s each on one H100."]}